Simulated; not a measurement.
{"material": "amorphous SiO₂/largely crystalline HfO₂ with an oxide layer of 50% Ge and 50% Lu, at 10.9×10¹⁴ cations/cm²", "family": "thinner and thicker dipole layers between amorphous silica and largely crystalline hafnia", "design": {"dopant": "Ge", "codopant": "Lu", "share": 50, "cations": 12}, "added_cations_1e14_per_cm2": {"Ge": 5.44, "Lu": 5.44}, "method": "Learned potentials made this structure. NEP89 quenched the two films, and PET-MAD relaxed them, and then, with every mass set to 25 u, melted the middle of the stack at 5000 K, held it at 3200 K for 4.5 ps, cooled it to 1400 K in 9 ps and then to 100 K, and relaxed it. r²SCAN at 500 eV (PAW, Γ point, dipole correction) then relaxed it for up to 12 steps, towards 0.12 eV/Å. Atoms tagged 0 stayed where the potentials put them, and those tagged 2 moved as one body. The undoped stacks' and crystalline oxides' values were calculated beforehand in the DFT code, with the same PAW files. A threshold shift is the vacuum step of a blank, which is the same stack with a layer of HfO₂, less this stack's. The blank's layer has as many cations as this one. What HSE06 adds to the blank is taken from a blank with eight. No cell was tested for whether bonds still join the silica to the hafnia.", "check_against_measurements": "At this dose the method failed its check. With La, Al and Y, mean shifts from the blank were 0.37 V off, where predicting no shift gives 0.29, though the three came out in the measured order. From the stack with no layer, which wasn't the check's zero, they were 0.20 V off. The measured values were interpolated or scaled from other doses, and the other elements and quantities are unchecked at this one. No measured shift was compared for Ge. No measured shift was compared for Lu.", "limits": "There is no silicon channel, gate metal or fixed charge, and the layer was put at the interface by hand. The potentials have no explicit long-range electrostatics. PET-MAD's energies favour large dipoles more than r²SCAN's do, so it probably exaggerates differences between layers. The slab's free faces can set its gap. The melt's height is fixed by an assumed volume for each oxide, which the added thickness mostly repeats.", "note": "This is one small glass. Its step scatters from glass to glass by 0.6 to 1.2 V, depending on the layer, so only the mean of many is a prediction. A state's shares are as the DFT code divides it among the atoms, and another division would give other shares.", "zero_of_the_shifts": "The blank only adds HfO₂ to HfO₂, which should shift nothing, yet its vacuum step lies 0.41 ± 0.05 V from that of the stack with no layer, for an unknown cause. So the zero of these shifts is unsure by about that much, and those from the blank were mostly more negative than the measured ones. This layer's mean shift is negative from the blank and positive from the stack with no layer, so the calculation doesn't show which way it moves a threshold.", "threshold_shift_of_all_cells_V": {"mean": -0.181, "standard_error": 0.082, "cells": 127, "mean_from_the_stack_with_no_layer": 0.219}, "r2SCAN": {"vacuum_step_hafnia_less_silica_eV": -2.191, "slab_gap_eV": 3.939, "highest_filled_state_shares": {"O": 0.95, "Si": 0.03, "Hf": 0.0, "Ge": 0.0, "Lu": 0.02}, "lowest_empty_state_shares": {"O": 0.62, "Si": 0.01, "Hf": 0.07, "Ge": 0.2, "Lu": 0.1}, "threshold_shift_V": 0.26, "largest_force_left_eV_per_angstrom": 0.056, "dopants": {"Ge": {"effective_coordination_number": 4.11, "oxygen_bond_angstrom": 1.767, "share_of_its_oxygens_on_Si": 0.18, "share_of_its_oxygens_on_Hf": 0.5}, "Lu": {"effective_coordination_number": 5.12, "oxygen_bond_angstrom": 2.211, "share_of_its_oxygens_on_Si": 0.12, "share_of_its_oxygens_on_Hf": 0.6}}, "Si_O_Si_bridges": 44, "oxygens_on_one_Si": 8, "O_O_bonds": 0}, "structure_from_the_learned_potentials": {"cell_angstrom": [10.5, 10.5, 30.0], "elements": "O O O Si O Si O Si O O O Si Si O Si O Si O O Si O O O Si Si O O O Si Si O Si O Si O Si O Si O Si O O Si O Si O O O O Si O O O O O O O O O O Si O Si O Si O O O O O Si O O O O O Hf O Hf Hf Hf Hf O O O O Hf O O Hf O O Hf O O Hf O O Hf O O O Hf O O O O Hf O Hf Hf O O O Hf O Hf O Hf O Hf O O Hf O O O O O O O O O O Hf Hf O Hf O Hf O O Hf O Ge O Ge Ge Lu O O O O Lu O Lu O Ge O Lu O O O O Ge O O O Lu O O O O Ge Lu O O", "tags": "000101100101110000010110110111000110101010011011010010101100001101010001111121112211212122222212221121112121221222111212111222212112112122122112111111111111111111111111111111111", "positions_angstrom": [[5.747, 2.725, 7.534], [1.735, 3.892, 5.566], [0.318, 4.396, 7.712], [6.088, 3.247, 9.035], [6.294, 5.914, 7.394], [5.021, 5.806, 12.413], [2.114, 4.459, 9.55], [0.259, 4.372, 6.085], [9.318, 0.576, 5.304], [8.922, 4.653, 12.784], [5.131, 6.697, 5.298], [0.231, 10.455, 10.993], [0.693, 5.129, 9.148], [3.01, 2.89, 11.354], [8.843, 1.992, 5.964], [10.344, 5.91, 5.681], [7.461, 5.685, 8.496], [9.013, 8.357, 5.944], [1.593, 8.544, 7.668], [6.481, 1.564, 11.712], [6.5, 4.325, 5.343], [5.665, 8.796, 9.732], [1.466, 0.821, 11.586], [5.953, 2.95, 5.945], [1.552, 8.183, 9.234], [5.081, 1.188, 12.509], [3.918, 0.04, 8.531], [10.07, 5.099, 10.337], [10.342, 4.707, 11.934], [4.274, 8.938, 8.9], [9.634, 3.344, 5.474], [9.035, 6.769, 6.146], [1.346, 0.962, 8.336], [3.42, 4.171, 10.434], [7.352, 7.534, 18.996], [6.416, 5.857, 5.765], [0.659, 9.116, 10.19], [2.049, 9.017, 6.185], [6.278, 2.179, 10.228], [10.226, 0.905, 8.367], [6.948, 6.434, 9.807], [4.352, 7.884, 7.637], [3.193, 3.701, 6.294], [1.01, 6.699, 9.101], [6.483, 7.718, 10.662], [0.735, 9.336, 5.328], [3.063, 8.357, 9.814], [2.551, 3.629, 16.692], [9.304, 1.963, 7.533], [7.489, 4.03, 13.211], [8.743, 6.346, 7.718], [9.842, 10.011, 7.64], [5.517, 7.262, 11.894], [4.4, 3.028, 5.38], [7.24, 0.2, 11.437], [3.531, 5.275, 6.775], [4.734, 4.024, 9.492], [6.288, 4.797, 12.424], [7.236, 1.981, 5.629], [2.794, 10.474, 6.293], [9.833, 9.723, 6.04], [7.792, 6.409, 5.19], [1.618, 2.376, 12.044], [0.293, 3.162, 11.61], [3.943, 6.858, 6.401], [9.857, 0.854, 9.936], [7.516, 4.09, 8.813], [9.854, 10.023, 12.275], [2.828, 7.73, 5.587], [3.059, 2.506, 7.416], [2.815, 0.906, 7.645], [7.381, 2.492, 12.689], [0.948, 3.061, 19.066], [8.396, 0.838, 16.662], [5.823, 7.922, 21.163], [5.771, 2.797, 17.019], [0.542, 5.558, 24.379], [9.292, 5.504, 20.497], [7.632, 6.511, 20.797], [2.425, 9.12, 19.422], [2.293, 8.223, 23.274], [7.541, 5.559, 24.379], [0.684, 0.136, 15.776], [2.522, 7.97, 21.122], [7.543, 6.811, 22.796], [4.186, 7.836, 19.09], [9.291, 8.222, 23.277], [7.711, 10.325, 19.765], [7.54, 4.087, 22.992], [5.788, 2.971, 23.281], [0.541, 9.337, 22.992], [9.29, 4.411, 24.806], [7.543, 0.306, 24.385], [7.539, 1.56, 22.804], [4.019, 2.678, 14.779], [0.542, 0.306, 24.386], [5.796, 9.659, 24.807], [2.291, 4.409, 24.809], [0.671, 1.808, 20.509], [0.572, 6.568, 15.505], [7.544, 9.34, 22.988], [5.951, 5.41, 20.526], [7.43, 1.604, 20.664], [4.093, 10.412, 19.193], [5.786, 1.603, 24.758], [2.368, 2.7, 21.223], [2.29, 6.851, 24.747], [0.463, 6.593, 20.636], [5.791, 6.854, 24.749], [4.04, 5.559, 24.377], [5.669, 3.873, 19.141], [4.038, 4.085, 22.989], [9.289, 9.658, 24.81], [9.293, 1.601, 24.758], [1.896, 2.213, 15.478], [5.724, 2.811, 21.067], [5.853, 9.341, 19.688], [2.289, 1.599, 24.76], [2.12, 4.476, 18.439], [5.789, 4.413, 24.803], [3.922, 1.378, 20.719], [0.628, 8.202, 19.408], [10.406, 0.435, 18.674], [2.289, 2.968, 23.284], [0.541, 6.81, 22.794], [4.042, 6.811, 22.794], [2.294, 9.657, 24.805], [3.994, 5.067, 18.99], [9.294, 6.852, 24.751], [5.682, 0.307, 21.038], [2.13, 5.507, 20.503], [0.541, 1.559, 22.802], [5.952, 9.925, 17.687], [6.382, 5.158, 17.559], [9.289, 2.971, 23.283], [4.024, 6.442, 20.608], [4.038, 1.56, 22.802], [5.794, 8.223, 23.275], [9.167, 8.027, 21.113], [4.044, 0.306, 24.385], [4.046, 9.339, 22.991], [2.415, 8.907, 17.376], [4.783, 1.069, 17.418], [0.541, 4.086, 22.992], [10.112, 0.953, 17.004], [7.454, 2.821, 19.011], [10.227, 6.521, 16.945], [2.309, 9.809, 15.778], [2.234, 6.379, 14.296], [10.436, 2.567, 16.399], [2.811, 0.402, 14.31], [0.694, 5.906, 18.286], [3.453, 5.924, 16.271], [4.191, 7.687, 16.807], [1.611, 2.673, 13.637], [7.194, 9.687, 15.84], [4.217, 2.405, 18.983], [4.442, 1.116, 14.111], [9.117, 7.931, 17.215], [4.865, 4.424, 15.662], [5.424, 0.384, 15.392], [2.992, 8.368, 14.997], [7.898, 8.196, 11.274], [3.812, 5.389, 11.42], [8.182, 9.551, 12.321], [2.035, 0.27, 20.528], [4.373, 5.772, 13.897], [8.761, 5.46, 16.993], [7.92, 3.293, 16.781], [9.288, 2.308, 21.123], [7.155, 4.023, 14.832], [7.714, 9.356, 13.944], [6.414, 7.6, 16.318], [7.415, 6.642, 17.386], [9.242, 9.051, 19.136], [2.943, 0.828, 16.739], [0.954, 5.563, 12.73]]}, "structure_after_r2SCAN": {"cell_angstrom": [10.5, 10.5, 30.0], "elements": "O O O Si O Si O Si O O O Si Si O Si O Si O O Si O O O Si Si O O O Si Si O Si O Si O Si O Si O Si O O Si O Si O O O O Si O O O O O O O O O O Si O Si O Si O O O O O Si O O O O O Hf O Hf Hf Hf Hf O O O O Hf O O Hf O O Hf O O Hf O O Hf O O O Hf O O O O Hf O Hf Hf O O O Hf O Hf O Hf O Hf O O Hf O O O O O O O O O O Hf Hf O Hf O Hf O O Hf O Ge O Ge Ge Lu O O O O Lu O Lu O Ge O Lu O O O O Ge O O O Lu O O O O Ge Lu O O", "tags": "000101100101110000010110110111000110101010011011010010101100001101010001111121112211212122222212221121112121221222111212111222212112112122122112111111111111111111111111111111111", "positions_angstrom": [[5.747, 2.725, 7.534], [1.735, 3.892, 5.566], [0.318, 4.396, 7.712], [6.089, 3.274, 9.011], [6.294, 5.914, 7.394], [5.113, 5.808, 12.437], [2.161, 4.556, 9.553], [0.259, 4.372, 6.085], [9.318, 0.576, 5.304], [8.93, 4.467, 12.643], [5.131, 6.697, 5.298], [0.323, 10.466, 10.96], [0.705, 5.133, 9.114], [3.108, 2.879, 11.226], [8.843, 1.992, 5.964], [10.344, 5.91, 5.681], [7.461, 5.685, 8.496], [9.013, 8.357, 5.944], [1.593, 8.544, 7.668], [6.535, 1.407, 11.514], [6.5, 4.325, 5.343], [5.659, 8.792, 9.738], [1.6, 0.787, 11.518], [5.953, 2.95, 5.945], [1.56, 8.166, 9.223], [5.192, 0.78, 12.229], [3.918, 0.04, 8.531], [10.012, 4.97, 10.208], [10.31, 4.556, 11.766], [4.272, 8.936, 8.895], [9.634, 3.344, 5.474], [9.035, 6.769, 6.146], [1.346, 0.962, 8.336], [3.468, 4.241, 10.423], [7.625, 7.306, 18.644], [6.416, 5.857, 5.765], [0.688, 9.115, 10.167], [2.049, 9.017, 6.185], [6.227, 2.11, 10.106], [10.226, 0.905, 8.367], [6.891, 6.39, 9.801], [4.352, 7.884, 7.637], [3.193, 3.701, 6.294], [0.942, 6.712, 9.126], [6.507, 7.71, 10.625], [0.735, 9.336, 5.328], [3.073, 8.314, 9.806], [3.019, 3.222, 16.501], [9.304, 1.963, 7.533], [7.481, 3.904, 13.068], [8.743, 6.346, 7.718], [9.842, 10.011, 7.64], [5.597, 7.261, 11.914], [4.4, 3.028, 5.38], [7.504, 0.202, 11.177], [3.531, 5.275, 6.775], [4.802, 4.141, 9.512], [6.321, 4.752, 12.312], [7.236, 1.981, 5.629], [2.794, 10.474, 6.293], [9.833, 9.723, 6.04], [7.792, 6.409, 5.19], [1.737, 2.351, 11.931], [0.357, 3.041, 11.496], [3.943, 6.858, 6.401], [9.909, 0.862, 9.944], [7.516, 4.09, 8.813], [9.972, 10.005, 12.253], [2.828, 7.73, 5.587], [3.059, 2.506, 7.416], [2.815, 0.906, 7.645], [7.28, 2.375, 12.574], [1.245, 3.003, 18.696], [8.616, 0.78, 16.297], [6.084, 7.679, 20.83], [6.0, 2.516, 16.728], [0.816, 5.298, 24.047], [9.5, 5.239, 20.162], [7.87, 6.276, 20.468], [2.694, 8.875, 19.097], [2.567, 7.962, 22.942], [7.815, 5.299, 24.047], [0.851, -0.07, 15.503], [2.877, 7.794, 20.801], [7.817, 6.551, 22.463], [4.454, 7.545, 18.68], [9.566, 7.962, 22.945], [8.009, 10.091, 19.557], [7.814, 3.827, 22.659], [6.063, 2.711, 22.949], [0.815, 9.077, 22.659], [9.564, 4.151, 24.474], [7.817, 0.046, 24.053], [7.814, 1.3, 22.471], [4.296, 2.393, 14.439], [0.816, 0.045, 24.053], [6.07, 9.399, 24.474], [2.566, 4.149, 24.477], [0.94, 1.702, 20.072], [0.597, 6.426, 15.118], [7.818, 9.08, 22.656], [6.197, 5.182, 20.2], [7.717, 1.392, 20.35], [4.364, 10.104, 18.879], [6.06, 1.343, 24.426], [2.649, 2.475, 20.89], [2.564, 6.591, 24.415], [0.626, 6.372, 20.275], [6.065, 6.594, 24.417], [4.314, 5.298, 24.045], [5.881, 3.585, 18.902], [4.312, 3.825, 22.657], [9.564, 9.397, 24.477], [9.567, 1.341, 24.426], [2.155, 1.974, 15.252], [6.02, 2.584, 20.781], [6.134, 9.126, 19.384], [2.563, 1.339, 24.428], [2.352, 4.491, 17.971], [6.063, 4.153, 24.471], [4.137, 1.09, 20.404], [0.873, 8.053, 19.172], [10.591, 0.338, 18.368], [2.563, 2.708, 22.952], [0.815, 6.55, 22.462], [4.316, 6.551, 22.462], [2.568, 9.396, 24.472], [4.214, 4.749, 18.726], [9.568, 6.592, 24.419], [5.937, 0.085, 20.715], [2.34, 5.407, 20.038], [0.815, 1.298, 22.47], [6.363, 9.833, 17.467], [6.46, 4.898, 17.274], [9.564, 2.71, 22.951], [4.287, 6.226, 20.248], [4.312, 1.3, 22.47], [6.068, 7.962, 22.943], [9.406, 7.763, 20.781], [4.318, 0.046, 24.052], [4.32, 9.078, 22.659], [2.589, 8.624, 17.055], [5.024, 0.792, 17.123], [0.816, 3.825, 22.66], [10.321, 0.819, 16.689], [7.713, 2.622, 18.697], [10.318, 6.535, 16.597], [2.45, 9.574, 15.487], [2.242, 6.154, 13.942], [10.75, 2.42, 16.125], [2.949, 0.197, 14.041], [0.756, 5.83, 17.924], [3.272, 5.622, 16.245], [4.265, 7.373, 16.37], [1.804, 2.719, 13.508], [7.532, 9.414, 15.67], [4.532, 2.077, 18.716], [4.633, 0.778, 13.857], [9.414, 8.08, 16.798], [4.919, 4.094, 15.52], [5.578, 0.018, 15.147], [3.041, 8.118, 14.655], [7.979, 8.155, 11.109], [3.802, 5.39, 11.549], [8.313, 9.511, 12.134], [2.262, 0.096, 20.083], [4.542, 5.752, 13.969], [8.861, 5.453, 16.67], [8.09, 3.076, 16.501], [9.57, 2.122, 20.791], [7.205, 3.908, 14.676], [7.757, 9.225, 13.704], [6.512, 7.407, 16.051], [7.404, 6.37, 17.109], [9.52, 8.896, 18.806], [3.162, 0.512, 16.471], [0.927, 5.462, 12.465]]}, "run_times": ["melt and quench of 2 cells with the learned potential PET-MAD, 64 runs (177 atoms): 4,263 to 6,006 s each on 4 vCPUs (AMD EPYC).", "r²SCAN relaxation, 127 runs (177 atoms): 154 to 1,325 s each on 16 vCPUs (AMD EPYC, Intel Xeon).", "HSE06 single point, 4 runs (177 atoms): 616 to 988 s each on 16 vCPUs (AMD EPYC, Intel Xeon).", "r²SCAN relaxation (177 atoms): 655 s on 16 vCPUs (Intel Xeon)."]}